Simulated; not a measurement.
{"formula": "NbMoPd4", "space_group": "Pmmm", "property": "plasma frequency and Fermi velocity", "method": {"name": "r²SCAN", "program": "The DFT code and BoltzTraP2 26.3.1", "known_error": "In our tests on 28 metals, its plasma frequencies missed the measured ones by 13% in the median and were mostly too high, most of all in the magnets Fe and FeSn, at 1.7 and 2.6 times the measured."}, "notes": ["BoltzTraP2 interpolated the bands from 378 irreducible k-points. The sums over the Fermi surface are at 300 K, without spin–orbit coupling. The plasma frequency is Drude's, unscreened. All electrons are taken to have one mean free path λ, which isn't calculated. Correlations that make electrons heavier are left out."], "values": {"plasma_frequency_eV": 5.57, "rms_fermi_velocity_1e5_m_per_s": 5.33, "resistivity_times_mean_free_path_1e-16_ohm_m2": 8.95, "lowest_plasma_frequency_eV": 3.94, "highest_plasma_frequency_eV": 6.92, "resistivity_times_mean_free_path_along_best_axis_1e-16_ohm_m2": 6.0, "resistivity_times_mean_free_path_along_worst_axis_1e-16_ohm_m2": 18.7}, "structure": {"cell": {"a": 2.778, "b": 3.943, "c": 8.312}, "sites": [["Nb", "1a", 0, 0, 0], ["Mo", "1h", 0.5, 0.5, 0.5], ["Pd", "2q", 0, 0, 0.337], ["Pd", "2t", 0.5, 0.5, 0.1688]], "relaxed_in": "r²SCAN", "starting_structure": "a calculated one from the Open Quantum Materials Database"}, "ground_state": {"method": "r²SCAN", "program": "dft", "energy_above_hull_meV_per_atom": 68, "magnetic_order": "none"}, "notes_on_the_results": {"notes": ["The plasma frequency is 6.92 eV along a, 5.44 along b and 3.94 along c, with a root mean square of 5.57. On their own k-mesh, these sums have 0.64 states per eV and atom at the Fermi level.", "The resistivity times λ is 6.00 × 10⁻¹⁶ Ω m² along a, 8.70 along b and 18.7 along c, with a harmonic mean of 8.95."]}, "run_times": {"this_property": ["r²SCAN single point with band energies, 2 runs (6 atoms, 480 k-points): 28 s (bands at 150 k-points) and 34 s (bands at 320 k-points) on 4 vCPUs (Intel Xeon).", "r²SCAN single point with band energies (6 atoms, 480 k-points, bands at 378 k-points): 15 s on 16 vCPUs (Intel Xeon).", "BoltzTraP2, band interpolation and Boltzmann transport, 2 runs (6 atoms, 8 bands): 8 s (150 irreducible k-points) and 9 s (378 irreducible k-points) on 4 vCPUs (AMD EPYC).", "Together these used 9.3 vCPU-minutes."]}}